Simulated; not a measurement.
{"formula": "MgHf3Ni8", "space_group": "R3m", "property": "electric field gradients and quadrupole couplings", "method": {"name": "r²SCAN", "program": "our DFT code", "known_error": "In our tests on 74 crystals, 83 quadrupole couplings of various elements lay typically 10% from the measured ones, and within 25% four times in five, though small ones can be far off."}, "notes": ["The gradients are for atoms at rest. Vzz is the tensor's principal value of largest size. A coupling is the size of eQVzz/h, for the isotope's tabulated quadrupole moment Q (Stone, IAEA, INDC(NDS)-0833, 2021). A site's number counts its element's sites in the structure's order.", "Spin–orbit coupling is left out, which can move the gradients at and beside Hf. In our tests it moved some heavy elements' by next to nothing, and Bi's in Bi₂Se₃ by over half.", "The gradient at Ni1, Ni2, Ni3 and Ni4 is less sure than the known error says. In our repeats of gradients over 0.3 × 10²¹ V/m² that passed our other checks, our DFT code's and VASP's sizes differed by over a quarter at 17 of 48 sites of Ni and 12 of 44 of Ir, against 4% of all others."], "values": {"sites": {"Mg": {"Vzz_1e21_V_per_m2": 0.06, "asymmetry": 0.0, "Vzz_axis": "along c (towards a neighbouring Hf)", "isotope": "25Mg", "quadrupole_coupling_size_MHz": 0.305, "highest_NQR_line_MHz": 0.091}, "Hf1": {"Vzz_1e21_V_per_m2": 4.63, "asymmetry": 0.0, "isotope": "177Hf", "quadrupole_coupling_size_MHz": 377, "highest_NQR_line_MHz": 80.8}, "Hf2": {"Vzz_1e21_V_per_m2": -1.78, "asymmetry": 0.0, "isotope": "177Hf", "quadrupole_coupling_size_MHz": 145, "highest_NQR_line_MHz": 31.1}, "Hf3": {"Vzz_1e21_V_per_m2": -4.84, "asymmetry": 0.0, "isotope": "177Hf", "quadrupole_coupling_size_MHz": 395, "highest_NQR_line_MHz": 84.6}, "Ni1": {"Vzz_1e21_V_per_m2": -3.58, "asymmetry": 0.0, "isotope": "61Ni", "quadrupole_coupling_size_MHz": 14.0, "highest_NQR_line_MHz": 7.01}, "Ni2": {"Vzz_1e21_V_per_m2": -3.29, "asymmetry": 0.0, "isotope": "61Ni", "quadrupole_coupling_size_MHz": 12.9, "highest_NQR_line_MHz": 6.45}, "Ni3": {"Vzz_1e21_V_per_m2": -4.18, "asymmetry": 0.01, "isotope": "61Ni", "quadrupole_coupling_size_MHz": 16.4, "highest_NQR_line_MHz": 8.18}, "Ni4": {"Vzz_1e21_V_per_m2": -2.82, "asymmetry": 0.14, "isotope": "61Ni", "quadrupole_coupling_size_MHz": 11.0, "highest_NQR_line_MHz": 5.53}}}, "structure": {"cell": {"a": 4.82, "c": 23.666}, "sites": [["Mg", "3a", 0, 0, 0], ["Hf", "3a", 0, 0, 0.1232], ["Hf", "3a", 0, 0, 0.5062], ["Hf", "3a", 0, 0, 0.6326], ["Ni", "3a", 0, 0, 0.3162], ["Ni", "3a", 0, 0, 0.8157], ["Ni", "9b", 0.1651, 0.8349, 0.3997], ["Ni", "9b", 0.1677, 0.8323, 0.8981]], "relaxed_in": "r²SCAN", "starting_structure": "a guess, made by putting other elements into a known structure and scaling its cell"}, "ground_state": {"method": "r²SCAN", "program": "our DFT code", "energy_above_hull_meV_per_atom": 30, "magnetic_order": "none"}, "notes_on_the_results": {"notes": ["At Hf1, Hf2, Hf3, Ni1, Ni2, Ni3 and Ni4, a coarser mesh of k-points may change the gradient by up to a quarter, or by 0.04 × 10²¹ V/m² where it is small."]}, "run_times": {"this_property": ["Our DFT code, r²SCAN single point with electric field gradients (12 atoms, 1,323 k-points): 23 s on 16 vCPUs (AMD EPYC).", "Our DFT code, r²SCAN single point with electric field gradients (12 atoms, 500 k-points): 46 s on 4 vCPUs (AMD EPYC).", "Together these used 9.2 vCPU-minutes."]}}